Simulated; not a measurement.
{"formula": "Ba4AgIn2", "space_group": "I4/mmm", "property": "optical response and colour of a metal", "method": {"name": "r²SCAN", "program": "dft", "known_error": "In our tests on 21 metals, its reflectance near 633 nm missed the measured one by 4 percentage points in the median, but by 19 to 28 in copper, TiN and AuAl₂, and in an earlier test by 38 in VN."}, "notes": ["The spectrum is that of independent particles, without local fields or spin–orbit coupling. The free electrons' damping isn't calculated, but taken as 0.1 eV. The transitions between bands are smeared by 0.1 eV, and their lifetimes, which would smooth peaks and dips, are left out.", "A reflectance is a flat surface's at normal incidence, and the colour is that of its mirror reflection in daylight. They and ε are means over polarisations. The film is free-standing and has that mean ε, and the sunlight is AM1.5G. The sphere is far smaller than the wavelength, and a value for a range is a mean over photon energy. The dip is the lowest clear local minimum from 390 to 750 nm, and its place is only rough.", "The lowest plasmon is taken as the first energy at which ε₁ rises through zero with an ε₂ under 2, or under 5 if that zero is sharp. The strongest peak of energy loss can lie far higher. Over 8 eV ε₁ often grazes zero, so the plasmon can be many eV wide, and another zero could have counted. Its energy hasn't been tested against measurement."], "structure": {"cell": {"a": 8.531, "c": 8.145}, "sites": [["Ba", "8f", 0.25, 0.25, 0.25], ["Ag", "2a", 0, 0, 0], ["In", "4c", 0, 0.5, 0]], "relaxed_in": "r²SCAN", "starting_structure": "a calculated one from the Alexandria database"}, "values": {"unscreened_plasma_energy_of_free_electrons_eV": 2.91, "least_unscreened_plasma_energy_over_polarisations_eV": 2.79, "polarisation_of_plasmon_and_onset": "none, as they are those of the mean ε", "lowest_plasmon_eV": 8.66, "interband_onset_eV": null, "reflectance_percent": {"450 nm": 40, "550 nm": 45, "633 nm": 51, "650 nm": 51}, "permittivity_at_633_nm": {"ε1": -3.7, "ε2": 8.7}, "dip_in_reflectance": {"wavelength_nm": 500, "reflectance_percent": 37}, "interband_ε2": {"0.5 eV": 44, "0.75 eV": 35, "1 eV": 24, "1.25 eV": 17, "1.5 eV": 12, "2 eV": 8.3, "3 eV": 7.0, "5 eV": 3.0}, "plasmonic_quality_−ε1/ε2_at_633_nm": 0.42, "colour_CIELAB": {"L*": 73, "a*": 6, "b*": 5, "C*": 7}, "sunlight_absorbed_by_an_opaque_piece_percent": 45, "daylight_through_a_10_nm_film_percent": 49, "width_of_hyperbolic_range_eV": 0.0, "absorption_of_a_small_sphere_in_water_um2_per_um3": {"400 to 700 nm": 33, "700 to 1350 nm": 9.8}, "mean_interband_ε2_from_800_to_2500_nm": 25}, "ground_state": {"method": "r²SCAN", "program": "dft", "energy_above_hull_meV_per_atom": 67, "magnetic_order": "none"}, "notes_on_the_results": {"notes": ["The free electrons' plasma energy is 2.91 eV (3.0 across c and 2.8 along c). With the transitions between bands, the lowest plasmon lies at 8.66 eV, where the mean ε₁ rises through zero and ε₂, with the free electrons' part, is 0.57.", "The mean ε₂ of the transitions between bands is already over 1 at 0.3 eV, the lowest energy that is looked at, so no onset is given. A clear window, in which it stays under 1 just above the plasmon, is looked for only where the plasmon lies under 5 eV.", "At 633 nm, depending on the polarisation, it reflects 47% across c and 57% along c, a contrast of 9 points by the unrounded values.", "The absorption of a small sphere of it in water has no strong, clear peak between 0.5 and 5 eV, but rises to 115 μm² per μm³ by 5 eV. The sphere's plasmon needs ε₁ near −3.5 and a small ε₂.", "From 0.61 eV to 0.82 eV, ε₁ is negative for one polarisation and positive for another, and that is the widest of several such stretches. But to count as hyperbolic it has to be larger in size than ε₂ in both, and no such range is 0.05 eV wide. Within that stretch it comes nearest at 0.72 eV, where ε is −22 + 37i across c and 4.2 + 40i along c."]}, "run_times": {"this_property": ["r²SCAN single point with independent-particle optics (7 atoms, 6×6×6 k-mesh, 142 bands, k·p interpolation between the k-points): 87 s on 4 vCPUs (AMD EPYC)."]}}